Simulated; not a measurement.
{"formula": "CoGa3", "space_group": "P4_2/mnm", "property": "thermal expansion", "method": {"name": "the quasi-harmonic approximation to first order (Grüneisen's relation), by finite displacements in r²SCAN", "program": "The DFT code for the forces and stresses, with our own scripts for the phonons and their sums", "known_error": "In our test of r²SCAN on 24 metals, mostly elements, the mean coefficient near 300 K was typically 10% from the measured one, and nine in ten were within 27%, while along an axis r²SCAN and PBEsol differed by up to 7 × 10⁻⁶/K in seven metals, and by 17 in a layered one."}, "notes": ["The phonons are frozen waves at 2 special wavevectors, in supercells of up to 32 atoms, with the crystal pulled and pushed by up to 0.8%.", "The modes and the stiffness are kept as at 0 K, so above 300 K a real crystal's coefficient usually rises further than these do.", "The full quasi-harmonic approximation, which lets the crystal soften as it swells, is no surer than the first order. Here the full approximation takes each frequency as a straight line in the strain. In our test on seven cubic crystals, a fifth to a third of its rise over the first-order value came from that simplification.", "The listed modes are at the volume of 0 K, and their Grüneisen parameters are for pressure from all sides. A single mode's is less sure than a group's, above all at a low frequency.", "In a metal the axes are much less sure than their mean.", "Left out are defects, melting and other changes of phase, and any anharmonicity beyond the modes' shift with strain.", "A mean coefficient is over the directions, and at one temperature unless a range is named. The bulk moduli are Reuss's bound. Those at 0 and 300 K are the static lattice's at those temperatures' volumes, so they have only the softening that comes from swelling. The modes are grouped by frequency, and their Grüneisen parameters are weighted by heat capacity. Those, the thermal pressures and any compliances are at the volume of 0 K with zero-point motion, and the mean coefficient is the thermal pressure over three times the modulus there."], "structure": {"cell": {"a": 6.179, "c": 6.404}, "sites": [["Co", "4f", 0.1561, 0.1561, 0], ["Ga", "4c", 0, 0.5, 0], ["Ga", "8j", 0.3481, 0.3481, 0.2578]], "relaxed_in": "r²SCAN", "starting_structure": "a measured one from the Crystallography Open Database"}, "values": {"mean_linear_expansion_at_300_K_1e-6_per_K": 9.7, "expansion_by_axis_at_300_K_1e-6_per_K": {"a": 10.8, "b": 10.8, "c": 7.6}, "thermal_pressure_by_axis_at_300_K_MPa_per_K": {"a": 3.6, "b": 3.6, "c": 2.7}, "compliances_at_0_K_per_TPa": {"S11 + S12": 4.73, "S13": -2.31, "S33": 8.99}, "mean_linear_expansion_by_temperature_1e-6_per_K": {"100 K": 5.5, "200 K": 8.7, "300 K": 9.7, "400 K": 10.2, "500 K": 10.4, "700 K": 10.7, "1000 K": 11.0, "1300 K": 11.2}, "mean_linear_expansion_from_300_to_1000_K_1e-6_per_K": 10.6, "fully_quasi_harmonic_expansion_at_300_K_1e-6_per_K": 10.3, "electrons_part_of_expansion_1e-6_per_K": 0.2, "mean_gruneisen_parameter_at_300_K": 1.24, "mean_frequency_by_third_of_the_modes_cm-1": {"lowest": 77, "middle": 151, "highest": 264}, "gruneisen_parameter_by_third_of_the_modes": {"lowest": 0.3, "middle": 1.6, "highest": 1.9}, "part_of_mean_expansion_by_third_of_the_modes_1e-6_per_K": {"lowest": 1.0, "middle": 4.1, "highest": 4.5}, "thermal_pressure_at_300_K_MPa_per_K": 3.2, "zero_point_swelling_percent_of_volume": 0.46, "volume_at_300_K_Å3_per_atom": 15.44, "density_at_300_K_g_per_cm3": 7.21, "static_bulk_modulus_GPa": 111, "bulk_modulus_at_0_K_GPa": 109, "bulk_modulus_at_300_K_GPa": 106, "heat_capacity_at_constant_pressure_at_300_K_J_per_K_mol_atoms": 23.9, "specific_heat_at_300_K_J_per_g_K": 0.356, "electrons_part_of_heat_capacity_J_per_K_mol_atoms": 0.2, "calculated_wavevectors": [{"at": "X", "percent_of_zone": 50.0, "modes_as_cm-1_and_gruneisen_parameter": [[47, -2.0], [47, -2.0], [51, -0.9], [51, -0.9], [64, 0.3], [64, 0.3], [64, 1.4], [64, 1.4], [82, 0.9], [82, 0.9], [93, 1.5], [93, 1.5], [101, 1.1], [101, 1.1], [107, 1.5], [107, 1.5], [121, 1.4], [121, 1.4], [125, 1.5], [125, 1.5], [132, 1.6], [132, 1.6], [139, 1.7], [139, 1.7], [165, 1.7], [165, 1.7], [166, 1.3], [166, 1.3], [176, 1.51], [176, 1.51], [187, 2.14], [187, 2.14], [192, 1.47], [192, 1.47], [213, 1.72], [213, 1.72], [240, 2.11], [240, 2.11], [268, 2.1], [268, 2.1], [284, 2.11], [284, 2.11], [291, 1.86], [291, 1.86], [300, 1.43], [300, 1.43], [320, 1.8], [320, 1.8]]}, {"at": "R", "percent_of_zone": 50.0, "modes_as_cm-1_and_gruneisen_parameter": [[37, -2.8], [37, -2.8], [46, -1.6], [46, -1.6], [64, 0.1], [64, 0.1], [71, 1.1], [71, 1.1], [91, 1.3], [91, 1.3], [103, 1.4], [103, 1.4], [104, 1.5], [104, 1.5], [110, 1.0], [110, 1.0], [113, 1.5], [113, 1.5], [130, 1.2], [130, 1.2], [141, 1.3], [141, 1.3], [143, 1.6], [143, 1.6], [149, 1.7], [149, 1.7], [165, 2.0], [165, 2.0], [183, 1.39], [183, 1.39], [188, 1.47], [188, 1.47], [199, 1.96], [199, 1.96], [211, 1.81], [211, 1.81], [244, 1.96], [244, 1.96], [256, 2.11], [256, 2.11], [292, 2.1], [292, 2.1], [293, 1.8], [293, 1.8], [309, 1.49], [309, 1.49], [311, 1.83], [311, 1.83]]}]}, "measured": ["Measured: volume 15.64 Å³/atom (diffraction).", "Measured: volume 15.60 Å³/atom (diffraction)."], "ground_state": {"method": "r²SCAN", "program": "dft", "energy_above_hull_meV_per_atom": 0, "magnetic_order": "none"}, "notes_on_the_results": {"notes": ["As a check, a set that samples the zone more coarsely (one special wavevector, in a supercell of 32 atoms) gives a mean coefficient of 9.9 × 10⁻⁶/K and a mean Grüneisen parameter of 1.27, both at 300 K. Along an axis the two sets' coefficients differ by up to 0.2 × 10⁻⁶/K. Both sets were chosen by the learned potentials PET-OMAD and PET-MAD, which give 12.4 and 14.7 × 10⁻⁶/K for the mean coefficient at 300 K, on structures that the potentials relaxed and DFT didn't.", "In the coarser set of wavevectors, the Grüneisen parameters of the groups of modes differ by up to 0.09, and their mean frequencies by up to 1%.", "Modes with a negative Grüneisen parameter cancel 11% of what the rest adds to the mean coefficient. In the coarser set that share is 9%.", "In DFT the crystal has no imaginary mode at the wavevectors that were calculated for these numbers, near the volume that zero-point motion gives it. The electrons are smeared by 0.25 eV, which can hide an instability that comes from states near the Fermi level. The crystal is stable throughout the zone in the learned potentials PET-OMAD, PET-MAD and PET-OMat, on structures that the potentials relaxed and DFT didn't.", "A separate calculation of its harmonic spectrum, by frozen waves, found no imaginary mode at its own wavevectors."]}, "run_times": {"this_property": ["The learned potential PET-OMAD, relaxation, and quasi-harmonic phonons in supercells (16-atom unit cell): 2.8 min on 4 vCPUs (AMD EPYC).", "The learned potential PET-MAD, relaxation, and quasi-harmonic phonons in supercells (16-atom unit cell): 4.5 min on 4 vCPUs (AMD EPYC).", "The learned potential PET-OMat, relaxation, and quasi-harmonic phonons in supercells (16-atom unit cell): 2.7 min on 4 vCPUs (AMD EPYC).", "r²SCAN single point, 16 runs (16 atoms, 150 k-points): 24 to 34 s each on 4 vCPUs (AMD EPYC), summing to 7.6 min.", "r²SCAN single point, 72 runs (32 atoms): from 43 s (54 k-points) to 94 s (60 k-points) on 16 vCPUs, summing to 69 min.", "Together these used 20 vCPU-hours."]}}